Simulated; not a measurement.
{"film": "amorphous In–Ga–Sn–Zn oxide (In:Ga:Sn:Zn = 2:1:1:2)", "defect": "one added H", "series": "Added H atoms in amorphous In–Ga–Sn–Zn oxide (In:Ga:Sn:Zn = 2:1:1:2), from site to site", "method": "Plane-wave PAW DFT in our DFT code, at the one k-point (¼, ¼, ¼) and at the film's own fixed lattice. r²SCAN found the structures, with the middle of a smooth cutoff at 330 eV in the searches and then at 540 eV. HSE06, DD-PBE0 and HISS are single points at those structures, at 510 eV. DD-PBE0 has 1/ε∞ = 0.259 of exact exchange, by the film's calculated ε∞, and HISS is a double range-separated hybrid. An even number of electrons was relaxed without spin, and then tested for a lower magnetic state in r²SCAN, but in the hybrids only at saddles with a narrow gap. \"HSE06, relaxed\" is no single point, but has each structure converged again in HSE06. At each charge DFT relaxed starting structures about the site, and for a full shell that stayed there a learned potential proposed more. The lowest form at the site was taken, which needn't be the lowest in the cell. Where hops were searched, it then settled, step by step, into any lower minimum that it reaches with its electrons kept, either over less than 0.2 eV or, if that minimum is no hop away, by a way no higher than its lowest hop. Values are for the settled form unless they say otherwise. H was searched throughout one sphere, of radius 3.5 Å about an O, so its forms lie at different places. At +1 it's a hydroxyl. At −1 it was searched as H⁻ on metal, and separately as a hydroxyl beside two electrons that metals trap within 4.2 Å of the H, and a level takes the lower of those in each method unless it says otherwise. That second search mostly began by drawing two metals together as the O between them made way, or by making room for a lone pair on any Sn, Sb or Ge. It had no learned potential, hops or settling, so how fast its form arises is unknown, and charge 0 wasn't started from it. A hop moves an O or H by over 1.5 Å to another site, or changes what an H is bonded to. It keeps any trapped electrons at every minimum and saddle on its way, and in r²SCAN has a barrier back of at least 0.15 eV. Its barrier is r²SCAN's highest saddle over the start, with no zero-point energy or correction for images. Where it has several, those within 0.1 eV of that one were tested too, and some lower ones, as where its prefactor is large. Its rate adds the waiting time over any of them that lengthens the wait by a quarter or more in some method. An untested one may still be the slowest. A rate is along that one way, and counts no time in any minimum but the start. A hop's end may fall further. A single hop may be undone, so these aren't the activation energies of diffusion. Climbing-image nudged elastic bands (NEBs) ran towards the likeliest neighbouring minima. A saddle was sought at each hump, and any that converged was relaxed down both sides, until saddles, or NEBs with no hump, joined the two ends, or a few rounds had run. The lowest hops found are given, with each sort of end in turn. Rates are from harmonic transition-state theory with quantum modes and no thermal expansion, times Skodje and Truhlar's tunnelling factor for a parabolic barrier. A prefactor is one saddle's rate divided by exp(−barrier/kT), so it includes the zero-point energy, which the barrier leaves out. Every method's rate has r²SCAN's prefactor, in which any other mode within 15 cm⁻¹ of zero counts as 15. The modes are the whole cell's, at the lower cutoff. Structures and charges are r²SCAN's. A metal counts as bonded to O and to H within 2.65 and 2.45 Å for In, 2.35 and 2.2 Å for Ga, 2.6 and 2.35 Å for Sn and 2.5 and 2.25 Å for Zn. A bond to O is broken or made if it passes that by 0.15 Å on both sides. Coordinates are in Å from the O, the vacant site, the H or the middle of two H.", "film's_making": "The film is modelled by 6 cubic and periodic cells of 145 atoms, with no surface and no hydrogen of their own. They're fully oxidised (In at +3, Ga at +3, Sn at +4, Zn at +2), so no cation dopes them, and they have no carriers. A learned potential cooled each from a melt, at 30 K/ps from 1,900 to 700 K, at no pressure. Its cations began mixed at random, and cells so small can't show whether they would separate. 1 more of this film's cells was dropped for beginning to crystallise. r²SCAN relaxed the cells to zero pressure, though a cube keeps a shear stress, mostly of 1 to 2 GPa, and aged them: it put a vacancy (neutral, and +2) or a proton at each O, or a hydride beside each metal atom, relaxed, undid that and relaxed again, and kept forms that were over 0.04 eV lower with no O–O or metal–metal bond. A wider search can still find lower ones. A sputtered or ALD film isn't made so, and its structure may differ.", "known_errors": "A random sample of defects was repeated, across some tens of amorphous oxides of In or Sn with various other cations. At the same structures, 55 r²SCAN barriers differed in VASP by 0.04 eV (root mean square; 5% of their mean). Against the RPA at the same structures, 227 barriers differed by 14% of their mean in r²SCAN, 8% in HSE06, 7% in DD-PBE0 and 18% in HISS (root mean squares). On average r²SCAN's were 7% lower, and HISS's 7% higher. The following tests are of the same methods in amorphous In–Ga–Zn oxides, and not in this film. At 34 sites r²SCAN's search was repeated with twice the effort and another seed. Of their 50 lowest barriers, 37 stayed within 0.05 eV. The rest moved by a median of 24%, and three several-fold, mostly as the defect began in another form. At the full cutoff and with opposite finite differences, 12 hops' r²SCAN prefactors moved by 0.08 of a decade (root mean square; 20%), but the harmonic approximation itself wasn't tested. Converged again in cells eight times as large, in r²SCAN at the lower cutoff, 61 barriers moved by 0.10 eV (root mean square; 12% of their mean), and most where the defect rearranges the film widely. Nine more had saddles whose filled level lay over r²SCAN's conduction edge or within 0.3 eV of it, and at least four of those ionised. Even with their electrons kept at the defect, the nine fell by 25% on average (17% in HSE06 at those structures), and two by over 75%. ", "lab_check": "Nothing that this method gives for defects in this film has been checked against measurements. Against six measured amorphous oxides with Sn or Mg, HSE06's gaps were on average 31% too narrow, and HISS's and DD-PBE0's 12 and 15% off (root mean squares). What follows is of the same method in oxides of In, Ga and Zn alone. We found no measurement of single hops in a film, or of H⁻'s, so only H⁺'s long-range diffusion was tested. For H⁺ in crystalline In₂O₃, HSE06's diffusivity at 450 °C was 6 times the measured one, within our bar of 30 times, but its activation energy was 44% (0.21 eV) too high, which misses our bar of 25%. In amorphous InGaZnO₄, HSE06's diffusivity (a geometric mean of eight cells) was off from four measured ones by a factor of 12 (from the logarithms' root mean square), within the bar of 30, being about 12 times too low at 100 °C and 19 times too high at 400. Its activation energy was 54% (0.44 eV) over the slope through those four, which misses the bar of 25%, and the other methods' were 46 to 68% over. The search was widened after the first comparison, in which HSE06 had a factor of 14 and 61%. The four are from one study, by way of a later paper's figure, of films rich in H whose ratio we took to be 1:1:1, and don't lie on one line: deuterium's slope up to 200 °C is 0.89 eV, and H's from 300 °C is 1.29. In crystalline ZnO, where we set no bar as measured slopes disagree, HSE06's diffusivity at 300 °C was about 85 times two measured ones, which traps may lower. Models of films' anneals and transistors' drift that were built on like calculations have missed their tests against measurements.", "cell": {"atoms": "In20 Ga10 Sn10 Zn20 O85", "side_Å": 12.07, "film's_density_g/cm³": 6.36}, "site": "cell 1, site 73, an O that was chosen at random, apart from its cell's others", "charges": [{"charge": "+1", "start": {"hydrogen_is": "a hydroxyl", "hydrogen": [{"nearest_O_Å": 0.982, "next_O_Å": 1.78, "between_those_O_Å": 2.61, "nearest_O's_metals": "Sn at 2.20 Å (6 O), In at 2.24 Å (6 O), Zn at 2.28 Å (5 O)", "Bader_charge_e": 0.61}]}, "search": "17 relaxations at neighbouring places, 28 NEBs and 28 saddles", "hops": [{"hop": "the proton moves to another O", "saddles_on_the_way": 1, "H_moves_Å": [2.12], "film's_change": {"furthest_move": "O by 0.66 Å", "move_over_0.5_Å": "1 O", "bonds_broken": "1 In–O and 2 Ga–O", "bonds_made": "1 Zn–O"}, "saddle": {"its_unstable_mode_moves_most": "H", "hydrogen": [{"nearest_O_Å": 1.186, "next_O_Å": 1.32, "between_those_O_Å": 2.49, "nearest_O's_metals": "Zn at 2.02 Å (4 O), Zn at 2.04 Å (4 O), In at 2.24 Å (6 O), Zn at 2.39 Å (5 O)", "Bader_charge_e": 0.61}], "atoms_within_3.5_Å_of_the_moving_H_xyz": "H 0.00 0.00 0.00; O -0.27 -1.10 0.36; O 0.30 1.09 -0.69; Zn -0.67 -0.40 -1.89; Zn -1.22 -0.76 2.10; O 2.75 -0.48 0.05; In 1.68 -2.03 0.93; In 2.33 1.55 -0.10; O -2.24 1.78 0.06; O -0.60 0.93 2.71; Zn -1.04 -2.76 -0.54; Sn -1.13 2.55 -1.48; O 0.99 -0.83 -2.91; O -2.09 -1.71 -1.84; Zn -1.41 2.41 1.77; O -1.18 1.10 -2.93; O 0.37 3.14 1.29", "imaginary_wavenumber_cm⁻¹": 998}, "end": {"hydrogen_is": "a hydroxyl", "hydrogen": [{"nearest_O_Å": 0.991, "next_O_Å": 1.88, "between_those_O_Å": 2.85, "nearest_O's_metals": "Zn at 2.02 Å (4 O), Zn at 2.07 Å (4 O), In at 2.20 Å (6 O)", "Bader_charge_e": 0.61}]}, "end_over_the_start_eV": {"r²SCAN": 0.95, "HSE06": 0.95, "DD-PBE0": 0.95, "HISS": 0.97, "HSE06, relaxed": 0.95}, "barrier_eV": {"r²SCAN": 1.11, "HSE06": 1.17, "DD-PBE0": 1.18, "HISS": 1.32, "HSE06, relaxed": 1.17}, "barrier's_range_across_methods": {"eV": 0.21, "percent_of_their_mean": 17}, "zero-point_change_eV": -0.15, "rates": {"100 °C": {"prefactor_THz": 1300.0, "log10_of_the_rate_per_second": {"r²SCAN": 0.1, "HSE06": -0.7, "DD-PBE0": -0.8, "HISS": -2.6, "HSE06, relaxed": -0.7}, "range_in_decades": 2.8, "H's_rate_over_D's": 2.9}, "250 °C": {"prefactor_THz": 440.0, "log10_of_the_rate_per_second": {"r²SCAN": 4.0, "HSE06": 3.4, "DD-PBE0": 3.3, "HISS": 2.0, "HSE06, relaxed": 3.4}, "range_in_decades": 2.0, "H's_rate_over_D's": 2.4}, "400 °C": {"prefactor_THz": 250.0, "log10_of_the_rate_per_second": {"r²SCAN": 6.1, "HSE06": 5.6, "DD-PBE0": 5.6, "HISS": 4.5, "HSE06, relaxed": 5.6}, "range_in_decades": 1.5, "H's_rate_over_D's": 2.1}}}, {"hop": "the proton moves to another O", "saddles_on_the_way": 1, "H_moves_Å": [2.32], "film's_change": {"furthest_move": "O by 0.43 Å"}, "saddle": {"its_unstable_mode_moves_most": "H", "hydrogen": [{"nearest_O_Å": 1.232, "next_O_Å": 1.25, "between_those_O_Å": 2.41, "nearest_O's_metals": "In at 2.12 Å (6 O), In at 2.14 Å (6 O), Sn at 2.14 Å (6 O)", "Bader_charge_e": 0.59}], "atoms_within_3.5_Å_of_the_moving_H_xyz": "H 0.00 0.00 0.00; O 1.01 -0.62 0.32; O -0.59 1.02 -0.42; In 1.48 1.46 0.23; Zn -1.86 -0.66 -1.08; O -1.64 -1.62 0.65; O -0.18 -1.13 -2.35; O 1.85 0.65 -1.89; In 0.35 -2.38 1.30; Sn 1.86 -1.40 -1.48; In -0.10 0.91 -3.06; O 1.60 1.49 2.34; O 0.83 -2.98 -0.84; Sn -2.25 2.28 -1.11; O -2.33 0.70 -2.40", "imaginary_wavenumber_cm⁻¹": 1198}, "end": {"hydrogen_is": "a hydroxyl", "hydrogen": [{"nearest_O_Å": 0.986, "next_O_Å": 1.94, "between_those_O_Å": 2.71, "nearest_O's_metals": "In at 2.17 Å (6 O), In at 2.18 Å (6 O), Sn at 2.22 Å (6 O)", "Bader_charge_e": 0.59}]}, "end_over_the_start_eV": {"r²SCAN": 0.98, "HSE06": 1.03, "DD-PBE0": 1.04, "HISS": 1.18, "HSE06, relaxed": 1.03}, "barrier_eV": {"r²SCAN": 1.3, "HSE06": 1.38, "DD-PBE0": 1.4, "HISS": 1.58, "HSE06, relaxed": 1.38}, "barrier's_range_across_methods": {"eV": 0.28, "percent_of_their_mean": 20}, "zero-point_change_eV": -0.16, "rates": {"100 °C": {"prefactor_THz": 2000.0, "log10_of_the_rate_per_second": {"r²SCAN": -2.2, "HSE06": -3.4, "DD-PBE0": -3.6, "HISS": -6.0, "HSE06, relaxed": -3.4}, "range_in_decades": 3.8, "H's_rate_over_D's": 5.5}, "250 °C": {"prefactor_THz": 390.0, "log10_of_the_rate_per_second": {"r²SCAN": 2.1, "HSE06": 1.3, "DD-PBE0": 1.1, "HISS": -0.6, "HSE06, relaxed": 1.3}, "range_in_decades": 2.7, "H's_rate_over_D's": 3.3}, "400 °C": {"prefactor_THz": 180.0, "log10_of_the_rate_per_second": {"r²SCAN": 4.5, "HSE06": 3.9, "DD-PBE0": 3.8, "HISS": 2.4, "HSE06, relaxed": 3.9}, "range_in_decades": 2.1, "H's_rate_over_D's": 2.5}}}, {"hop": "the proton moves to another O", "saddles_on_the_way": 1, "H_moves_Å": [2.44], "film's_change": {"furthest_move": "O by 0.72 Å", "move_over_0.5_Å": "1 O", "bonds_broken": "1 In–O and 1 Ga–O", "bonds_made": "1 Zn–O"}, "saddle": {"its_unstable_mode_moves_most": "H", "hydrogen": [{"nearest_O_Å": 1.139, "next_O_Å": 1.36, "between_those_O_Å": 2.38, "nearest_O's_metals": "Ga at 1.88 Å (4 O), Sn at 2.21 Å (6 O), Zn at 2.21 Å (5 O)", "Bader_charge_e": 0.62}], "atoms_within_3.5_Å_of_the_moving_H_xyz": "H 0.00 0.00 0.00; O -1.06 0.42 0.03; O 1.18 0.02 -0.68; Sn -0.10 1.33 -1.74; Zn -0.31 1.22 1.95; Zn 0.47 -1.69 -1.57; O 1.38 1.87 1.24; O 0.43 -0.44 2.60; O 0.63 -2.69 0.20; Zn -0.18 -2.13 1.92; Ga -2.94 0.41 0.10; O -0.13 -0.32 -2.95; O -0.44 3.05 -0.69; In 3.28 0.22 -0.15", "imaginary_wavenumber_cm⁻¹": 967}, "end": {"hydrogen_is": "a hydroxyl", "hydrogen": [{"nearest_O_Å": 0.97, "next_O_Å": 2.64, "between_those_O_Å": 2.83, "nearest_O's_metals": "Ga at 1.91 Å (4 O), Zn at 2.24 Å (4 O), Sn at 2.28 Å (6 O)", "Bader_charge_e": 0.57}]}, "end_over_the_start_eV": {"r²SCAN": 0.91, "HSE06": 0.94, "DD-PBE0": 0.94, "HISS": 1.02, "HSE06, relaxed": 0.94}, "barrier_eV": {"r²SCAN": 1.35, "HSE06": 1.39, "DD-PBE0": 1.4, "HISS": 1.54, "HSE06, relaxed": 1.39}, "barrier's_range_across_methods": {"eV": 0.19, "percent_of_their_mean": 13}, "zero-point_change_eV": -0.13, "rates": {"100 °C": {"prefactor_THz": 2200.0, "log10_of_the_rate_per_second": {"r²SCAN": -2.9, "HSE06": -3.4, "DD-PBE0": -3.6, "HISS": -5.4, "HSE06, relaxed": -3.4}, "range_in_decades": 2.5, "H's_rate_over_D's": 4.6}, "250 °C": {"prefactor_THz": 600.0, "log10_of_the_rate_per_second": {"r²SCAN": 1.8, "HSE06": 1.4, "DD-PBE0": 1.3, "HISS": -0.1, "HSE06, relaxed": 1.4}, "range_in_decades": 1.8, "H's_rate_over_D's": 2.9}, "400 °C": {"prefactor_THz": 320.0, "log10_of_the_rate_per_second": {"r²SCAN": 4.4, "HSE06": 4.1, "DD-PBE0": 4.0, "HISS": 3.0, "HSE06, relaxed": 4.1}, "range_in_decades": 1.4, "H's_rate_over_D's": 2.3}}}]}, {"charge": "−1", "start": {"hydrogen_is": "H on metal", "hydrogen": [{"nearest_O_Å": 2.283, "its_metals": "Ga at 1.59 Å (4 O), Sn at 1.91 Å (5 O)", "Bader_charge_e": -0.48}]}, "search": "40 relaxations at neighbouring places, 15 NEBs and 20 saddles", "ionising": "It can give electrons to the conduction band, as it becomes a hydroxyl. In r²SCAN the lowest such way found has its top 0.99 eV over the start. That is only an upper bound, and has no rate, since the band lies well over its true edge at this k-point.", "hops": [{"hop": "from H on metal to a hydroxyl", "saddles_on_the_way": 1, "H_moves_Å": [1.34], "film's_change": {"furthest_move": "In by 0.73 Å", "move_over_0.5_Å": "1 In and 2 O", "bonds_broken": "1 In–O", "bonds_made": "2 In–O and 1 Sn–O"}, "saddle": {"its_unstable_mode_moves_most": "H", "hydrogen": [{"nearest_O_Å": 1.306, "next_O_Å": 2.71, "between_those_O_Å": 2.65, "nearest_O's_metals": "Sn at 2.17 Å (6 O), In at 2.24 Å (6 O), In at 2.38 Å (6 O)", "its_metals": "Ga at 1.76 Å (4 O), In at 2.15 Å (6 O), Sn at 2.33 Å (6 O)", "Bader_charge_e": 0.03}], "atoms_within_3.5_Å_of_the_moving_H_xyz": "H 0.00 0.00 0.00; O -0.97 0.34 0.80; Ga 1.23 -0.39 -1.20; In 0.19 2.13 -0.23; Sn -0.98 -1.81 1.09; O 0.53 -1.16 2.39; O 1.50 1.78 1.45; O 0.87 1.57 -2.18; O -2.20 -1.71 -0.58; O 2.49 -1.50 -0.12; In -0.12 1.05 2.75; Ga -2.75 -0.11 -1.19; O 0.58 -1.49 -2.65; O 0.05 -3.24 0.00; O -1.87 0.67 -2.65; O -1.55 2.97 -1.01", "imaginary_wavenumber_cm⁻¹": 1168}, "end": {"hydrogen_is": "a hydroxyl", "hydrogen": [{"nearest_O_Å": 0.989, "next_O_Å": 2.71, "between_those_O_Å": 3.03, "nearest_O's_metals": "In at 2.23 Å (6 O), Sn at 2.24 Å (6 O), Zn at 2.33 Å (5 O)", "Bader_charge_e": 0.47}], "trapped_electrons": {"of_the_highest_filled_level": "Ga with 4 O has 22% (and gains 0.81 e)"}}, "end_over_the_start_eV": {"r²SCAN": 0.25, "HSE06": 0.18, "DD-PBE0": 0.2, "HISS": 0.44, "HSE06, relaxed": 0.18}, "barrier_eV": {"r²SCAN": 0.72, "HSE06": 0.81, "DD-PBE0": 0.84, "HISS": 1.12}, "barrier's_range_across_methods": {"eV": 0.4, "percent_of_their_mean": 46}, "zero-point_change_eV": -0.1, "rates": {"100 °C": {"prefactor_THz": 30.0, "log10_of_the_rate_per_second": {"HSE06": 2.5, "DD-PBE0": 2.1, "HISS": -1.7}, "range_in_decades": 4.2, "H's_rate_over_D's": 4.0}, "250 °C": {"prefactor_THz": 8.7, "log10_of_the_rate_per_second": {"HSE06": 5.1, "DD-PBE0": 4.8, "HISS": 2.1}, "range_in_decades": 3.0, "H's_rate_over_D's": 2.4}, "400 °C": {"prefactor_THz": 5.2, "log10_of_the_rate_per_second": {"HSE06": 6.6, "DD-PBE0": 6.4, "HISS": 4.3}, "range_in_decades": 2.3, "H's_rate_over_D's": 1.9}}, "notes": ["At the saddle, in r²SCAN, the highest filled level lies over the conduction edge or within 0.3 eV of it, so in a larger cell the band may take its electrons.", "At the saddle, relaxing in HSE06 led to another structure, with a move of 0.8 Å, so that has no value.", "At the end, in r²SCAN, the highest filled level lies over the conduction edge or within 0.3 eV of it, so in a larger cell the band may take its electrons."]}, {"hop": "H moves among the metals", "saddles_on_the_way": 2, "H_moves_Å": [3.31], "film's_change": {"furthest_move": "O by 1.62 Å", "move_over_0.5_Å": "2 O and 1 Zn", "bonds_broken": "1 In–O and 2 Zn–O", "bonds_made": "1 In–O, 1 Ga–O, 1 Sn–O and 1 Zn–O"}, "saddle": {"its_unstable_mode_moves_most": "H", "hydrogen": [{"nearest_O_Å": 2.136, "its_metals": "Zn at 1.73 Å (4 O), Ga at 2.10 Å (5 O), In at 2.31 Å (6 O)", "Bader_charge_e": -0.45}], "atoms_within_3.5_Å_of_the_moving_H_xyz": "H 0.00 0.00 0.00; Zn 0.01 0.45 -1.67; Ga -1.56 1.14 0.82; O 1.77 -0.36 -1.14; O -1.53 -0.59 1.42; Ga 2.11 0.83 0.28; In 0.81 -2.15 -0.27; O -1.07 2.01 -0.81; O -0.08 1.40 2.15; O -1.16 -2.37 -1.00; O 0.96 -1.98 1.84; Sn -0.15 -0.56 2.90; O 1.60 2.56 0.04; O -1.17 -0.58 -2.91; O -3.11 0.56 -0.65; Sn -2.75 -1.19 -1.60", "imaginary_wavenumber_cm⁻¹": 291}, "end": {"hydrogen_is": "H on metal", "hydrogen": [{"nearest_O_Å": 2.204, "its_metals": "Zn at 1.67 Å (4 O), Sn at 1.92 Å (6 O), Ga at 2.05 Å (4 O)", "Bader_charge_e": -0.45}]}, "end_over_the_start_eV": {"r²SCAN": 0.65, "HSE06": 0.75, "DD-PBE0": 0.77, "HISS": 0.96, "HSE06, relaxed": 0.75}, "barrier_eV": {"r²SCAN": 1.36, "HSE06": 1.5, "DD-PBE0": 1.52, "HISS": 1.76, "HSE06, relaxed": 1.51}, "barrier's_range_across_methods": {"eV": 0.4, "percent_of_their_mean": 26}, "zero-point_change_eV": -0.07, "rates": {"100 °C": {"prefactor_THz": 10.0, "log10_of_the_rate_per_second": {"HSE06": -7.3, "DD-PBE0": -7.5, "HISS": -10.8, "HSE06, relaxed": -7.4}, "range_in_decades": 3.5, "H's_rate_over_D's": 1.7}, "250 °C": {"prefactor_THz": 6.0, "log10_of_the_rate_per_second": {"HSE06": -1.7, "DD-PBE0": -1.9, "HISS": -4.2, "HSE06, relaxed": -1.7}, "range_in_decades": 2.5, "H's_rate_over_D's": 1.5}, "400 °C": {"prefactor_THz": 4.7, "log10_of_the_rate_per_second": {"HSE06": 1.4, "DD-PBE0": 1.3, "HISS": -0.5, "HSE06, relaxed": 1.4}, "range_in_decades": 1.9, "H's_rate_over_D's": 1.4}}, "notes": ["At the saddle, in r²SCAN, the highest filled level lies over the conduction edge or within 0.3 eV of it, so in a larger cell the band may take its electrons."]}]}], "note_on_the_runs": "A run of rough relaxations has up to four, with the time of all and the steps of the longest.", "run_times": ["rough r²SCAN relaxations of a search, in our DFT code, 16 runs (146 atoms): 91 to 1,467 s each on 4 vCPUs (AMD EPYC, Intel Xeon).", "rough r²SCAN bands, with their saddles and descents, in our DFT code, 43 runs (146 atoms): 205 to 5,548 s each on 4 vCPUs (AMD EPYC, Intel Xeon).", "r²SCAN saddle search and single point, in our DFT code, 6 runs (146 atoms): 200 to 220 s each on 8 vCPUs (AMD EPYC).", "single points in HSE06, DD-PBE0, HISS, with the search for lower states, in our DFT code, 10 runs (146 atoms): 35 to 93 s each on one H100.", "HSE06 saddle search and single point, in our DFT code, 5 runs (146 atoms): 27 to 72 s each on one H100.", "r²SCAN relaxation and single point, in our DFT code, 5 runs (146 atoms): 128 to 232 s each on 8 vCPUs (AMD EPYC).", "HSE06 relaxation and single point, in our DFT code, 5 runs (146 atoms): 22 to 38 s each on one H100.", "the whole cell's rough r²SCAN force constants, by finite differences, in our DFT code, 7 runs (146 atoms): 129 to 155 s each on one H100."]}